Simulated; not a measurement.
{"formula": "PtGe", "space_group": "Pnma", "property": "optical response and colour of a metal", "method": {"name": "r²SCAN", "program": "dft", "known_error": "In our tests on 21 metals, its reflectance near 633 nm missed the measured one by 4 percentage points in the median, but by 19 to 28 in copper, TiN and AuAl₂, and in an earlier test by 38 in VN."}, "notes": ["The spectrum is that of independent particles, without local fields or spin–orbit coupling. The free electrons' damping isn't calculated, but taken as 0.1 eV. The transitions between bands are smeared by 0.1 eV, and their lifetimes, which would smooth peaks and dips, are left out.", "A reflectance is a flat surface's at normal incidence, and the colour is that of its mirror reflection in daylight. They and ε are means over polarisations. The film is free-standing and has that mean ε, and the sunlight is AM1.5G. The sphere is far smaller than the wavelength, and a value for a range is a mean over photon energy. The dip is the lowest clear local minimum from 390 to 750 nm, and its place is only rough.", "The lowest plasmon is taken as the first energy at which ε₁ rises through zero with an ε₂ under 2, or under 5 if that zero is sharp. The strongest peak of energy loss can lie far higher. Over 8 eV ε₁ often grazes zero, so the plasmon can be many eV wide, and another zero could have counted. Its energy hasn't been tested against measurement."], "values": {"unscreened_plasma_energy_of_free_electrons_eV": 4.54, "least_unscreened_plasma_energy_over_polarisations_eV": 4.27, "polarisation_of_plasmon_and_onset": "along b", "lowest_plasmon_eV": 19.15, "interband_onset_eV": null, "reflectance_percent": {"450 nm": 54, "550 nm": 50, "633 nm": 48, "650 nm": 48}, "permittivity_at_633_nm": {"ε1": 7.7, "ε2": 18}, "dip_in_reflectance": {"wavelength_nm": 620, "reflectance_percent": 48}, "interband_ε2": {"0.5 eV": 30, "0.75 eV": 39, "1 eV": 25, "1.25 eV": 18, "1.5 eV": 18, "2 eV": 18, "3 eV": 16, "5 eV": 11}, "colour_CIELAB": {"L*": 76, "a*": -1, "b*": -4, "C*": 4}, "sunlight_absorbed_by_an_opaque_piece_percent": 46, "daylight_through_a_10_nm_film_percent": 21, "width_of_hyperbolic_range_eV": 0.0, "absorption_of_a_small_sphere_in_water_um2_per_um3": {"400 to 700 nm": 11, "700 to 1350 nm": 5.9}, "mean_interband_ε2_from_800_to_2500_nm": 26}, "structure": {"cell": {"a": 5.768, "b": 3.715, "c": 6.128}, "sites": [["Pt", "4c", 0.0031, 0.25, 0.1933], ["Ge", "4c", 0.3133, 0.25, 0.9128]], "relaxed_in": "r²SCAN", "starting_structure": "a measured one from the Crystallography Open Database"}, "ground_state": {"method": "r²SCAN", "program": "dft", "energy_above_hull_meV_per_atom": 0, "magnetic_order": "none"}, "notes_on_the_results": {"notes": ["The free electrons' plasma energy is 4.54 eV (4.4 along a, 5.0 along b and 4.3 along c). The plasmon is given for light polarised along b, where the crystal conducts best. That polarisation's ε₁ first rises through zero at 1.42 eV, but with an ε₂ of 22 that is too damped to count as a plasmon. The lowest zero that is sharp, or has little loss, is the plasmon at 19.15 eV.", "Up to 8 eV, the mean ε₂ of the transitions between bands has local peaks of 39 at 0.7 eV and 23 at 2.5 eV. For light polarised along b, the ε₂ of the transitions between bands is already over 1 at 0.3 eV, the lowest energy that is looked at, so no onset is given. A clear window, in which it stays under 1 just above the plasmon, is looked for only where the plasmon lies under 5 eV.", "At 633 nm, depending on the polarisation, it reflects 48% along a, 50% along b and 45% along c, a contrast of 5 points.", "The absorption of a small sphere of it in water has no strong, clear peak between 0.5 and 5 eV, but rises to 45 μm² per μm³ by 5 eV. The sphere's plasmon needs ε₁ near −3.5 and a small ε₂.", "From 2.40 eV to 4.11 eV, ε₁ is negative for one polarisation and positive for another, and that is the widest of several such stretches. But to count as hyperbolic it has to be larger in size than ε₂ in both, and no such range is 0.05 eV wide. Within that stretch it comes nearest at 3.44 eV, where ε is 1.2 + 17i along a, −2.8 + 11i along b and 3.2 + 13i along c."]}, "run_times": {"this_property": ["r²SCAN single point with independent-particle optics (8 atoms, 450 k-points, 60 empty bands): 32 min on 4 vCPUs (Intel Xeon)."]}}